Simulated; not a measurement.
{"formula": "Ca4RuN4", "space_group": "P-1", "property": "band gap under pressure", "method": {"name": "r²SCAN, from cells of slightly less and more volume with the shape and atoms relaxed, at 0 K", "program": "dft", "known_error": "In our tests of r²SCAN on nine mostly stiff crystals without moments, the gap's dE/d ln V was on average 1.0 eV from the measured one and its dE/dP 7 meV per GPa, though a soft crystal's error per GPa can be many times that."}, "caution": "The crystal's structure or ground state is in some doubt; see the notes after the results.", "structure": {"cell": {"a": 6.022, "b": 6.035, "c": 8.573, "alpha": 87.48, "beta": 70.16, "gamma": 69.34}, "sites": [["Ca", "2i", 0.0612, 0.2338, 0.4317], ["Ca", "2i", 0.1908, 0.2265, 0.0192], ["Ca", "2i", 0.2689, 0.7166, 0.1533], ["Ca", "2i", 0.4289, 0.2926, 0.6209], ["Ru", "2i", 0.382, 0.8003, 0.7564], ["N", "2i", 0.1708, -0.0002, 0.6614], ["N", "2i", 0.2695, 0.554, 0.8907], ["N", "2i", 0.3008, 0.4828, 0.3829], ["N", "2i", 0.4206, 0.0232, 0.2018]], "relaxed_in": "r²SCAN", "starting_structure": "a calculated one from the Materials Project"}, "values": {"gap_slope_with_pressure_meV_per_GPa": -12.3, "gap_slope_with_log_volume_eV": 1.19, "least_direct_gap_slope_with_log_volume_eV": 1.28, "hydrostatic_bulk_modulus_GPa": 97.1}, "ground_state": {"method": "r²SCAN", "program": "dft", "energy_above_hull_meV_per_atom": 95, "band_gap_eV": 0.09, "magnetic_order": "none"}, "notes_on_the_results": {"notes": ["With 1% less and more volume (steps of 0.01 in ln V), and the shape and atoms relaxed, the pressure changes by +0.99 and −0.95 GPa, which is a bulk modulus of 97.1 GPa. Each 1% of volume changes a by 0.41%, b by 0.28% and c by 0.40%, and the angles too.", "The r²SCAN gap changes by −12 meV when squeezed and by +12 meV when stretched, so dE/d ln V is 1.19 eV and dE/dP is −12.3 meV per GPa.", "The least direct gap changes by −13 meV when squeezed and by +13 meV when stretched, so its dE/d ln V is 1.28 eV and its dE/dP is −13.1 meV per GPa.", "The remaining notes are on the crystal's structure and ground state.", "In r²SCAN, a gap as narrow as this crystal's is often half the real one, or less."]}, "run_times": {"this_property": ["r²SCAN relaxation in a fixed cell, 9 runs (18 atoms, 144 k-points): from 17 s (1 step) to 43 s (6 steps) on 16 vCPUs (AMD EPYC), summing to 4.4 min.", "r²SCAN single point with band energies, 3 runs (18 atoms, 90 k-points, bands at 296 k-points): 26 to 30 s each on 16 vCPUs (AMD EPYC), summing to 83 s.", "Together these used 93 vCPU-minutes."]}}